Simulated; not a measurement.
{"formula": "KTbGeS4", "space_group": "P2_1", "property": "Seebeck coefficient against doping and temperature", "of": {"carriers": "electrons"}, "method": {"name": "Boltzmann equation at a constant relaxation time, on HSE06's bands without spin–orbit coupling, as our own script fitted them to its levels and r²SCAN's", "program": "Our DFT code and BoltzTraP2 26.3.1", "known_error": "In our only tests with gaps over 1 eV in r²SCAN, on three oxides and TiCoSb, whose gaps reach 2.2 eV, it fell short of all 14 measured coefficients, typically by a third. Those tests were with spin–orbit coupling."}, "notes": ["BoltzTraP2 interpolated the bands from 395 k-points that symmetry leaves distinct, and misses further points near the edges by about 1 meV.", "Each mass is that of one parabolic band with as many electrons and the same conductivity or Seebeck coefficient.", "While one sign of carrier conducts, the coefficient depends on how the relaxation time changes with energy, and not on its length. The second set of values has scattering in proportion to the density of states, which in doped crystals missed measurements by more, nearly always falling short, and sometimes had the wrong sign.", "The highest power factor is sought among the dopings of 10¹⁷ to 10²¹ per cm³ that give the coefficient the carriers' own sign, and leave the Fermi level within 0.5 eV of the gap.", "Doping only moves the Fermi level in the static crystal's bands, which is crude at 10²¹ per cm³. Phonon drag and polarons are left out, and whether the crystal can be so doped or so heated isn't calculated.", "The remaining notes are on the crystal's structure and ground state.", "Tb is calculated as trivalent, with its 4f electrons held in the core, so their moment and levels are left out. Its PAW file is pslibrary's, regenerated with an added f projector that was set by agreement with VASP.", "The gap in r²SCAN+rVV10 is usually too narrow, but the 4f levels that are left out, above all Pr's and Tb's, can really lie inside a wide gap, and make the real one narrower still."], "caution": "Some of these results are doubtful; see the notes after them.", "values": {"net_doping_per_cm3": [1e+18, 1e+19, 1e+20, 1e+21], "seebeck_coefficient_microvolt_per_K": {"300 K": [-576, -378, -190, -58], "600 K": [-664, -466, -272, -92], "900 K": [-706, -508, -311, -121]}, "seebeck_coefficient_with_scattering_by_density_of_states_microvolt_per_K": {"300 K": [-530, -333, -141, -61], "600 K": [-622, -424, -232, -92], "900 K": [-679, -481, -286, -115]}, "seebeck_coefficient_by_axis_microvolt_per_K": {"best conducting": {"300 K": [-590, -392, -205, -66], "600 K": [-680, -482, -287, -100], "900 K": [-717, -519, -321, -125]}, "second": {"300 K": [-542, -344, -145, 51], "600 K": [-594, -396, -196, 14], "900 K": [-632, -434, -236, -57]}, "third": {"300 K": [-535, -337, -143, 8], "600 K": [-605, -407, -211, -47], "900 K": [-670, -472, -278, -144]}}, "conductivity_over_relaxation_time_1e18_per_ohm_m_s": {"300 K": [0.024, 0.24, 2.3, 15], "600 K": [0.019, 0.19, 1.8, 14], "900 K": [0.016, 0.16, 1.6, 13]}, "conductivity_over_relaxation_time_by_axis_1e18_per_ohm_m_s": {"best conducting": {"300 K": [0.052, 0.52, 5.1, 43], "600 K": [0.046, 0.46, 4.5, 40], "900 K": [0.042, 0.42, 4.1, 37]}, "second": {"300 K": [0.019, 0.19, 1.7, 3.3], "600 K": [0.0098, 0.097, 0.86, 2.7], "900 K": [0.0059, 0.058, 0.53, 2.4]}, "third": {"300 K": [0.0011, 0.011, 0.092, 0.24], "600 K": [0.00057, 0.0056, 0.051, 0.21], "900 K": [0.00038, 0.0038, 0.035, 0.22]}}, "fermi_level_above_the_conduction_band_bottom_eV": {"300 K": [-0.12, -0.05, 0.02, 0.14], "600 K": [-0.29, -0.17, -0.04, 0.13], "900 K": [-0.48, -0.3, -0.12, 0.12]}, "conductivity_mass_in_electron_masses": {"300 K": [1.2, 1.2, 1.2, 1.8], "600 K": [1.5, 1.5, 1.6, 2.0], "900 K": [1.8, 1.8, 1.8, 2.1]}, "seebeck_mass_in_electron_masses": {"300 K": [1.9, 1.9, 1.9, 2.0], "600 K": [1.9, 1.9, 1.9, 1.6], "900 K": [1.7, 1.7, 1.7, 1.5]}, "highest_power_factor_over_relaxation_time_1e10_W_per_m_K2_s": {"300 K": 8.7, "600 K": 17, "900 K": 23}, "doping_at_that_power_factor_per_cm3": {"300 K": 2e+20, "600 K": 4e+20, "900 K": 5e+20}, "seebeck_coefficient_at_that_power_factor_microvolt_per_K": {"300 K": -140, "600 K": -170, "900 K": -180}, "gap_of_these_bands_eV": 3.43}, "structure": {"cell": {"a": 6.466, "b": 6.64, "c": 8.518, "beta": 107.81}, "sites": [["K", "2a", 0.2389, 0, 0.4374], ["Tb", "2a", 0.2707, 0.0145, 0.9478], ["Ge", "2a", 0.2782, 0.4805, 0.1781], ["S", "2a", 0.0682, 0.4172, 0.9247], ["S", "2a", 0.0769, 0.478, 0.3415], ["S", "2a", 0.4714, 0.7413, 0.7767], ["S", "2a", 0.4854, 0.7517, 0.2067]], "relaxed_in": "r²SCAN+rVV10", "starting_structure": "a measured one from the Crystallography Open Database"}, "ground_state": {"method": "r²SCAN+rVV10", "program": "our DFT code", "energy_above_hull_meV_per_atom": 0, "magnetic_order_without_4f_moments": "none"}, "notes_on_the_results": {"notes": ["The bands are r²SCAN's, corrected by a fit to HSE06's own levels at 57 k-points. Near the edges the fit misses a point that is left out of it by about 2 meV, on average.", "The bands have a gap of 3.43 eV, against a gap of 2.80 eV in r²SCAN. The 4f electrons of Tb are held in the core. That leaves out their moments, which would scatter the carriers, and their levels, which may lie in the gap and trap them.", "Within 0.3 eV of their bottom, the conduction bands have minima at the zone-boundary point k = (0.5, 0, 0) (one valley). Here k is in the reciprocal axes of the conventional cell. Valleys with a barrier of under 15 meV between them count as one.", "These bands leave out spin–orbit coupling, which our DFT code can't give with the PAW files that we made to hold 4f in the core. It would change the coefficient wherever it splits or moves a band's edge. In VASP's r²SCAN, the bands have a gap of 2.80 eV with it, and a gap of 2.81 eV without.", "The values without an axis are for grains of all orientations side by side. In so low a symmetry the axes are the conductivity's principal ones, which are found anew at each doping and temperature. It can conduct under 5% as well along the third as it does at best, so the coefficient there is of little use."]}, "run_times": {"this_property": ["Our DFT code, r²SCAN single point (14 atoms, 30 k-points): 12 s on 4 vCPUs (Intel Xeon).", "Our DFT code, r²SCAN single point (14 atoms, 120 k-points): 13 s on 16 vCPUs (Intel Xeon).", "Our DFT code, r²SCAN single point with band energies, 5 runs (14 atoms, 30 k-points): from 12 s (bands at 39 k-points) to 1.8 min (bands at 127 k-points) on 16 vCPUs (Intel Xeon), summing to 3.4 min.", "Our DFT code, r²SCAN single point with band energies, 3 runs (14 atoms, 30 k-points): from 22 s (bands at 20 k-points) to 26 s (bands at 9 k-points) on 4 vCPUs (Intel Xeon), summing to 71 s.", "Gaussian-process model of a hybrid's correction to the bands, 3 runs: 3 to 5 s each on 4 vCPUs (Intel Xeon), summing to 11 s.", "Our DFT code, HSE06 single point with band energies, 2 runs (14 atoms, 20 k-points, light settings): 4.2 min (bands at 20 k-points) and 4.3 min (bands at 28 k-points) on 16 vCPUs (Intel Xeon).", "BoltzTraP2, band interpolation and Boltzmann transport (14 atoms, 14 bands, 395 irreducible k-points): 9 s on 4 vCPUs (Intel Xeon).", "BoltzTraP2, band interpolation and search for valleys (14 atoms, 14 bands, 395 irreducible k-points): 5 s on 4 vCPUs (Intel Xeon).", "Together these used 3.3 vCPU-hours."]}}